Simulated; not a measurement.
{"formula": "Yb2Pt(BO3)2", "space_group": "P-1", "property": "relaxed structure and formation energy", "method": {"name": "r²SCAN", "program": "dft", "known_error": "On oxides and halides in our tests, it missed measured formation enthalpies by 0.07 eV per atom and volumes by 1% on average. Its competing phases and elements may have used any of our builds. Put on one zero, their energies agreed within 0.13 meV per atom in nine of ten, but about one magnetic run in fifty ended in another state."}, "notes": ["A learned potential took the relaxation's first steps, and DFT finished it. No distortion of lower symmetry was looked for, except any that an order of spins or orbitals brings, so the crystal may be unstable against one.", "The values with spin–orbit coupling rest on a further run, with no atom moved and the spins started along c. All the others leave it out.", "The hull is built from a list of measured and predicted phases of these elements, in the same method. Most of those were relaxed by a learned potential and then loosely by DFT, which in a few left the potential's cell as it was.", "In our tests the cohesive energies of 22 transition metals missed by 0.4 eV per atom on average, and a compound carries its elements' errors in proportion.", "The states at the Fermi level are averaged over about 0.1 eV.", "A label such as O1 counts that element's sites, in the structure's order.", "The formation energy is relative to fcc Yb, fcc Pt, α-rhombohedral B and O₂ molecules.", "Our list of phases has no other structure of this formula, so none was compared.", "r²SCAN binds trivalent Yb too weakly, by about 0.6 eV for each Yb atom beyond its usual error, and divalent YbCl₂ by 0.4, in our tests against measurement. It also puts Yb's filled 4f levels too high, which narrows the gap of a compound of divalent Yb or closes it.", "r²SCAN can give a metal moments that are too large, or that the real one lacks, and can choose the wrong order."], "caution": "Some of these results are doubtful; see the notes after them.", "structure": {"cell": {"a": 4.187, "b": 5.429, "c": 6.475, "alpha": 81.02, "beta": 70.85, "gamma": 75.71}, "sites": [["Yb", "2i", 0.1659, 0.3731, 0.2328], ["Pt", "1a", 0, 0, 0], ["B", "2i", 0.4458, 0.7605, 0.2752], ["O", "2i", 0.1632, 0.7017, 0.4331], ["O", "2i", 0.3458, 0.4413, 0.8506], ["O", "2i", 0.4586, 0.0064, 0.7659]], "relaxed_in": "r²SCAN", "before_relaxation": {"source": "a calculated one from the Alexandria database", "space_group": "P-1", "cell": {"a": 4.672, "b": 5.648, "c": 5.887, "alpha": 63.05, "beta": 70.3, "gamma": 70.54}, "sites": [["Yb", "2i", 0.2093, 0.3333, 0.2732], ["Pt", "1a", 0, 0, 0], ["B", "2i", 0.4853, 0.7283, 0.2533], ["O", "2i", 0.1593, 0.7438, 0.3325], ["O", "2i", 0.3296, 0.4795, 0.8205], ["O", "2i", 0.4164, 0.0674, 0.7424]]}}, "values": {"formation_energy_eV_per_atom": -2.585, "energy_above_hull_meV_per_atom": 279, "cohesive_energy_eV_per_atom": 6.14, "band_gap_eV": 0.0, "states_at_fermi_level_per_eV_per_atom": 0.66, "unenhanced_sommerfeld_coefficient_mJ_per_K2_per_mol_of_atoms": 1.54, "density_g_per_cm3": 8.15, "volume_Å3_per_atom": 12.21, "magnetic_order": "ferromagnetic", "kind_of_order_is_decided_in_this_method": false, "net_moment_μB_per_formula_unit": 2.0, "formation_energy_with_spin_orbit_eV_per_atom": -2.594, "band_gap_with_spin_orbit_eV": 0.0, "states_at_fermi_level_with_spin_orbit_per_eV_per_atom": 0.73, "dimensions_of_bonding": 3, "is_polar": false, "nearest_neighbours_Å": {"B–O": 1.36, "Pt–O": 2.02, "Yb–O": 2.19}, "neighbours": {"Yb": "6 O at 2.19 to 2.37 Å and 1 Pt at 3.03 Å [distorted YbO₆ trigonal prism]", "Pt": "2 O at 2.02 Å (180° apart) and 2 Yb at 3.03 Å [2 more O at 2.97 Å]", "B": "3 O (1 at 1.36, 1 at 1.38 and 1 at 1.40 Å)", "O1": "1 B at 1.36 Å and 2 Yb at 2.19 and 2.36 Å", "O2": "1 B at 1.40 Å and 3 Yb (1 at 2.33, 1 at 2.34 and 1 at 2.37 Å)", "O3": "1 B at 1.38 Å, 1 Pt at 2.02 Å and 1 Yb at 2.26 Å"}, "shortest_distances_of_other_pairs_Å": {"Yb–Yb": 3.63}, "lowest_mixture_of_other_formulas": [{"formula": "YbBO3", "space_group": "C2/c", "share_of_atoms": 0.909, "formation_energy_eV_per_atom": -3.151, "structure_is_by_analogy": true}, {"formula": "Pt", "share_of_atoms": 0.091}], "energy_above_that_mixture_meV_per_atom": 279}, "notes_on_the_results": {"notes": ["The crystal's relaxation moved far from the starting structure.", "Through its 6 O, Yb shares edges with 3 Yb and 1 B, and corners with 2 Yb (Yb–O–Yb 126°) and 4 B. Through its 3 O, B shares an edge with 1 Yb, and corners with 4 Yb. That count leaves out Pt.", "The magnetic order is undecided, since the lowest states are too close to rank with confidence.", "With an open 4f shell on Yb, the crystal may really have a gap: in our tests r²SCAN left none in NaYbS₂, to which HSE06 gave 2.2 eV."]}, "run_times": {"relaxation_and_ground_state": ["The learned potential PET-MAD, first guess at the structure, which DFT may not use (11 atoms): 17 s on 4 vCPUs (AMD EPYC).", "r²SCAN single point, 2 runs (11 atoms): 19 s (144 k-points, light settings) and 25 s (72 k-points, spin-polarised) on 4 vCPUs (Intel Xeon).", "r²SCAN single point, 30 runs (spin-polarised): from 5 s (11 atoms, 150 k-points, light settings) to 1.9 min (22 atoms, 384 k-points) on 16 vCPUs, summing to 11 min.", "r²SCAN relaxation, 2 runs (11 atoms, spin-polarised): 1.7 min (315 k-points, 5 steps) and 2.6 min (288 k-points, 17 steps) on 16 vCPUs (Intel Xeon).", "r²SCAN single point with band energies, 4 runs (11 atoms, 768 k-points, spin-polarised): from 25 s (bands at 417 k-points) to 52 s (bands at 60 k-points) on 16 vCPUs, summing to 2.5 min.", "r²SCAN single point with density of states (11 atoms, 144 k-points, 1,152-point k-mesh for the density of states, spin-polarised): 45 s on 16 vCPUs (Intel Xeon).", "r²SCAN+SOC single point with density of states (11 atoms, 144 k-points, 1,152-point k-mesh for the density of states): 43 s on 16 vCPUs (AMD EPYC).", "Together these used 5.3 vCPU-hours."]}}